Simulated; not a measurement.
{"property": "XPS core-level shifts at a defect", "host": "zinc-blende GaP", "formula": "GaP", "space_group": "F-43m", "defect": "Sc on a site of Ga", "symbol": "Sc_Ga(0)", "charge": 0, "series": ["Core-level shifts of the host's atoms around a guest on a site of Ga in zinc-blende GaP"], "method": "Every value is calculated by DFT, and not measured, in the plane-wave PAW program VASP 6.6.1. The cell has 216 sites, on a lattice from r²SCAN in our DFT code, with one mean-value k-point, a cutoff of 410 eV, a finer grid for the density than usual and the PAW files Ga_GW, P_GW and Sc_sv. The Ga that gets a hole has Ga_d_GW instead, whose d shell is in the valence, both with the hole and without, but not in the relaxation or the table of atoms. The start is the lowest state of this charge in an earlier search of many sites, shapes and spins, in r²SCAN and HSE06. Its relaxation is in the meta-GGA r²SCAN, as a closed shell. That state's bonds, charges and core levels are used to choose at most three atoms, within 5.5 Å of the defect. On that structure, r²SCAN, the screened hybrid HSE06 and the GGA PBEsol give each one's binding energy as the difference of two total energies (ΔSCF), without and with a whole core hole. Its electron leaves the cell, the valence electrons relax, and the atoms and the other core electrons are held. The hole has no spin, and there is no spin–orbit coupling. Such an energy holds a constant of the PAW file, so only its shift is given, from a reference in the same supercell. Our own code aligns each cell with the perfect one by its far atoms' core levels, and takes out the potential of a charged defect's images, as Kumagai and Oba's point charges (Phys. Rev. B 89, 195205) in the crystal's calculated static permittivity. Bader charges are from critic2, with the smooth valence density summed in the whole density's basins, so they can differ from all-electron ones. The warm-ups start from neutral atoms' density, which in a charged cell draws a harmless warning from VASP's mixer (BRMIX).", "definitions": "A positive shift is to a higher binding energy. It's that between two peaks of one sample, with one Fermi level, in the limit of few defects. A defect that moves the Fermi level also moves all the peaks together, which isn't counted. A charged defect's own potential is counted, with no screening by free carriers or by a nearby defect of the other sign. The initial-state part is from the Kohn–Sham core level in the ground state, and the screening part is the rest, which is negative where the electrons screen the hole better than at the reference. The final state is the one that an SCF with a closed shell reached, and there are no satellites, widths or intensities. Few atoms lie beside a dilute defect, so a shift doesn't show that its peak could be seen. A small v is a vacancy.", "lab_check": "This method missed its lab check, whose mark was a mean miss of 25%. On 36 shifts of a host's atom with one or two known bonds changed, r²SCAN's mean miss was 0.63 eV, or 56% of the measured shifts' mean size (59% in HSE06 and 52% in PBEsol). Of the 34 that were measured at 0.3 eV or more, it gave 33 the right sign and 1 almost no shift, but it gave the smaller shift of Si–H in silicon the wrong sign. All are lines of O, C, Si, Ge or As, so no metal's line was checked, and none was measured at a lone defect in a bulk crystal. They are of the same bond at a surface, at an interface or in a film, where its strain, screening and charge differ. Our shift was too large in 13 of the 14 where our defect was charged (mostly O–H), and too small in 15 of the 22 where it was neutral. On 6 shifts between two forms of a guest, mostly in heavily doped or implanted samples, r²SCAN's mean miss was 2.55 eV (89%), with every sign right. Most of that miss is from two shifts in SiO₂ between forms of opposite charge, which it made about 2.5 times too large.", "known_error": "In our tests in r²SCAN, a cell about twice as large moved 35 shifts at 16 charged defects by a mean 0.02 eV (1.5% of their mean size) and at most 0.08, and 12 shifts at 6 neutral ones by a mean 0.04 eV (6%) and at most 0.15, at a deep defect in silicon. A cutoff of 600 eV with harder PAW files for the light elements moved 20 shifts by a mean 0.01 eV (0.7%). Like atoms' core levels in the perfect cells differ by up to 0.04 eV, and mostly by under 0.01, so a shift of under 0.1 eV means little. Searching 47 defects again, with three times the random moves, found a state that was over 0.1 eV lower at 5 of their 154 stable charges (3%), all in oxides.", "notes": ["Sc's own line isn't given, as this defect is the reference for Sc's other forms in this crystal.", "With one k-point, atoms that should be alike beside a deep defect in silicon can differ in their places and shifts, and the most shifted of them is the one given. This host has shown the same error.", "In our tests on a few gas molecules, the frozen core of this PAW file for P made P 2p shifts about 8% larger than all-electron ΔSCF's in PySCF."], "lines": [{"line": "P 2p", "atom": "P5", "which": "the P whose bonds the defect changes most, or one of several such, which is on or near a site of its own, 2.5 Å from the nearest part of the defect", "neighbours_in_r²SCAN": "3 Ga at 2.35 Å and 1 Sc at 2.51 Å", "Bader_charge_in_r²SCAN_e": -1.03, "against": "the line of P in the perfect crystal", "shift_eV": {"r²SCAN": -0.41, "HSE06": -0.4, "PBEsol": -0.39}, "agreement_between_methods": "The three methods agree on the sign. They span 0.02 eV, or 5% of their mean size.", "parts_in_r²SCAN_eV": {"initial_state": -0.49, "screening": 0.08}, "alignment_and_images_included_in_r²SCAN_eV": 0.01, "reference_sites_in_r²SCAN": [{"neighbours": "4 Ga at 2.36 Å", "Bader_charge_e": -0.8}]}, {"line": "Ga 2p", "atom": "Ga21", "which": "of the Ga at and around the defect, the one with the largest initial-state shift, which is on or near a site of its own, 5.4 Å from the nearest part of the defect", "neighbours_in_r²SCAN": "4 P at 2.36 Å", "Bader_charge_in_r²SCAN_e": 0.8, "against": "the line of Ga in the perfect crystal", "shift_eV": {"r²SCAN": 0.01, "HSE06": 0.01, "PBEsol": 0.01}, "agreement_between_methods": "The three methods agree that it's within 0.1 eV of zero. They span 0.00 eV.", "parts_in_r²SCAN_eV": {"initial_state": 0.01, "screening": 0.0}, "alignment_and_images_included_in_r²SCAN_eV": 0.01, "reference_sites_in_r²SCAN": [{"neighbours": "4 P at 2.36 Å", "Bader_charge_e": 0.8}]}], "structure_in_r²SCAN": {"shape": "One Sc lies on a 4-fold site of Ga, with 4 P at 2.51 Å.", "largest_force_eV_per_Å": 0.02, "triplet_above_the_closed_shell_at_this_structure_and_k_point_eV": 2.07, "nearest_and_most_shifted_atoms": {"columns": "atom, x, y and z (Å from the defect's middle), Bader charge (e), and initial-state shift (eV; Ga 2p and P 2p) from its own site in the perfect crystal, or for one of the defect's own atoms from its reference. The initial-state shifts of Ga are rough here, with the d shell frozen, which has moved them by up to 0.6 eV, or more than their size", "rows": ["Sc1 0.000 0.000 0.000 +1.68 –", "P2 -1.456 -1.445 1.445 -1.03 -0.48", "P3 1.445 1.457 1.445 -1.03 -0.48", "P4 1.445 -1.445 -1.457 -1.03 -0.48", "P5 -1.451 1.451 -1.450 -1.03 -0.49", "Ga6 2.753 -2.753 -0.008 +0.80 +0.01", "Ga7 -0.008 -2.753 2.754 +0.80 +0.01", "Ga8 2.754 0.008 2.754 +0.80 +0.01", "Ga9 -2.764 -2.753 -0.003 +0.80 +0.00", "Ga10 2.753 2.764 -0.003 +0.80 +0.00", "Ga11 -2.764 0.003 2.753 +0.80 +0.00", "Ga12 2.753 0.003 -2.764 +0.80 +0.00", "Ga13 -0.003 -2.753 -2.764 +0.80 +0.00", "Ga14 -0.003 2.764 2.754 +0.80 +0.00", "Ga15 -0.008 2.762 -2.761 +0.80 +0.00", "Ga16 -2.762 2.762 -0.008 +0.80 +0.00", "P17 4.086 -1.359 1.360 -0.80 +0.03", "P18 1.359 -4.086 1.360 -0.80 +0.03", "P19 1.359 -1.359 4.087 -0.80 +0.03", "P20 -1.370 -4.087 -1.369 -0.80 +0.03", "Ga21 -0.005 -5.448 -0.005 +0.80 +0.02"]}, "primitive_cell_Å": ["2.7260 -2.7260 0.0000", "-2.7260 0.0000 -2.7260", "2.7260 2.7260 0.0000"], "supercell_matrix": [[-3, -6, -3], [-3, 0, 3], [-3, 0, -3]], "nearest_image_Å": 16.4}, "run_times": ["r²SCAN relaxation in VASP, with core levels and a triplet's single point (216 atoms): 831 s on 16 vCPUs (Intel Xeon).", "r²SCAN relaxation of the perfect cell in VASP, with core levels (216 atoms): 505 s on 16 vCPUs (AMD EPYC).", "r²SCAN single point in VASP, and its Bader charges in critic2, 2 runs (216 atoms): 823 to 967 s each on 16 vCPUs (AMD EPYC).", "r²SCAN single points without a core hole and with each, in VASP, from a semilocal warm-up, 4 runs (216 atoms): 912 to 1,274 s each on 16 vCPUs (AMD EPYC, Intel Xeon).", "HSE06 single point without a core hole, in VASP, from a semilocal warm-up, 4 runs (216 atoms): 2,028 to 2,203 s each on 16 vCPUs (AMD EPYC, Intel Xeon).", "HSE06 single point with a core hole, in VASP, from a semilocal warm-up, 4 runs (216 atoms): 1,848 to 2,819 s each on 16 vCPUs (AMD EPYC, Intel Xeon).", "PBEsol single points without a core hole and with each, in VASP, from a semilocal warm-up, 4 runs (216 atoms): 366 to 693 s each on 16 vCPUs (AMD EPYC).", "PBEsol single point without a core hole, in VASP, from a semilocal warm-up (216 atoms): 176 s on 16 vCPUs (Intel Xeon)."]}